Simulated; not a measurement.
{"material": "amorphous SiO₂/largely crystalline HfO₂ with an oxide layer of 75% Ac and 25% Mg", "family": "dipole layers between amorphous silica and largely crystalline hafnia", "design": {"dopant": "Mg", "codopant": "Ac", "share": 75}, "added_cations_1e14_per_cm2": {"Ac": 5.44, "Mg": 1.81}, "method": "Learned potentials made this structure. NEP89 quenched the two films, and PET-MAD relaxed them, and then, with every mass set to 25 u, melted the middle of the stack at 5000 K, held it at 3200 K for 4.5 ps, cooled it to 1400 K in 9 ps and then to 100 K, and relaxed it. r²SCAN at 500 eV (PAW, Γ point, dipole correction) then relaxed it for up to 12 steps, towards 0.12 eV/Å. Atoms tagged 0 stayed where the potentials put them, and those tagged 2 moved as one body. The undoped stacks' and crystalline oxides' values were calculated beforehand in the DFT code, with the same PAW files. A threshold shift is the vacuum step of a blank, which is the same stack with a layer of HfO₂, less this stack's.", "check_against_measurements": "This method missed its check: for six elements, differences between mean shifts were 0.32 V off, where 0.25 was allowed and predicting no change gives 0.44. That supports a large change's direction, and not its size. The other quantities are unchecked. No measured shift was compared for Ac.", "limits": "There is no silicon channel, gate metal or fixed charge, and the layer was put at the interface by hand. The potentials have no explicit long-range electrostatics. PET-MAD's energies favour large dipoles more than r²SCAN's do, so it probably exaggerates differences between layers. The slab's free faces can set its gap. The melt's height is fixed by an assumed volume for each oxide, which the added thickness mostly repeats.", "note": "This is one small glass. Its step scatters from glass to glass by 0.6 to 1.2 V, depending on the layer, so only the mean of many is a prediction. A state's shares are as the DFT code divides it among the atoms, and another division would give other shares.", "zero_of_the_shifts": "The blank only adds HfO₂ to HfO₂, which should shift nothing, yet its vacuum step lies 0.26 ± 0.05 V from that of the stack with no layer, for an unknown cause. So the zero of these shifts is unsure by about that much, and those from the blank were mostly more negative than the measured ones.", "threshold_shift_of_all_cells_V": {"mean": -0.437, "standard_error": 0.076, "cells": 127, "mean_from_the_stack_with_no_layer": -0.168}, "r2SCAN": {"vacuum_step_hafnia_less_silica_eV": -1.395, "slab_gap_eV": 3.574, "highest_filled_state_shares": {"O": 0.95, "Si": 0.03, "Hf": 0.01, "Ac": 0.01, "Mg": 0.0}, "lowest_empty_state_shares": {"O": 0.41, "Si": 0.0, "Hf": 0.58, "Ac": 0.0, "Mg": 0.0}, "threshold_shift_V": -0.28, "largest_force_left_eV_per_angstrom": 0.074, "dopants": {"Ac": {"effective_coordination_number": 5.87, "oxygen_bond_angstrom": 2.528, "share_of_its_oxygens_on_Si": 0.31, "share_of_its_oxygens_on_Hf": 0.75}, "Mg": {"effective_coordination_number": 3.77, "oxygen_bond_angstrom": 2.024, "share_of_its_oxygens_on_Si": 1.0, "share_of_its_oxygens_on_Hf": 0.0}}, "Si_O_Si_bridges": 41, "oxygens_on_one_Si": 14, "O_O_bonds": 0}, "structure_from_the_learned_potentials": {"cell_angstrom": [10.5, 10.5, 30.0], "elements": "O O O Si O O O Si Si Si O O O O Si O O O O O O O O O O Si Si O O O Si Si O Si O O Si O O O Si Si Si O Si O O Si O O O O O O O O Si O Si O O Si Si O Si O Si Si O Si O O O Hf O O Hf O O Hf O O O Hf O O Hf Hf Hf O O Hf Hf O O O Hf Hf O O O O O O O Hf O Hf Hf Hf O O O O O O O Hf O O Hf O O Hf O Hf O O O Hf Hf O Hf O O O O O O O O Hf Hf O Ac O O O Ac O O Ac O Ac O O Ac Ac O Mg Mg O O", "tags": "1001110110101101100000101001101011100010000010100111001000101100001101112212211111121222211122112122221221111212122211112211211111112121122221211111111111111111111", "positions_angstrom": [[6.576, 9.868, 12.596], [8.244, 7.063, 5.422], [1.873, 1.411, 7.241], [3.039, 3.839, 16.146], [4.631, 5.17, 12.673], [2.204, 6.236, 10.46], [1.326, 9.439, 7.51], [8.118, 6.131, 11.352], [9.815, 2.631, 9.86], [7.905, 9.722, 8.717], [5.968, 2.882, 13.002], [9.821, 8.393, 6.7], [9.626, 5.879, 11.737], [1.744, 3.131, 13.045], [4.308, 3.884, 6.63], [1.332, 0.69, 14.099], [5.543, 3.696, 10.526], [9.495, 9.501, 9.047], [7.973, 9.884, 5.506], [5.726, 4.216, 5.907], [7.394, 2.097, 5.774], [3.8, 10.243, 7.735], [0.078, 2.77, 15.22], [7.485, 3.846, 7.823], [7.648, 5.903, 9.758], [7.238, 3.66, 6.21], [0.405, 1.994, 6.99], [2.67, 1.191, 11.513], [7.176, 5.051, 12.143], [1.698, 5.361, 7.977], [4.473, 5.823, 14.184], [2.68, 9.256, 8.358], [3.051, 3.688, 10.722], [2.185, 10.137, 11.399], [8.751, 1.85, 10.683], [7.784, 0.582, 7.836], [1.443, 4.853, 6.446], [3.001, 4.612, 5.936], [3.295, 6.916, 13.913], [8.394, 4.509, 5.432], [8.338, 4.94, 8.681], [3.43, 1.327, 7.63], [1.965, 6.646, 8.916], [0.536, 7.417, 8.973], [6.584, 8.746, 11.374], [4.382, 4.26, 8.234], [9.506, 4.218, 9.57], [0.031, 8.687, 8.103], [7.431, 8.528, 7.678], [2.344, 9.659, 9.876], [0.606, 10.144, 11.841], [5.189, 7.979, 11.506], [0.649, 3.451, 6.353], [0.347, 5.81, 5.643], [6.972, 9.63, 10.031], [4.195, 2.248, 6.543], [9.213, 5.822, 5.958], [9.158, 5.789, 7.585], [5.816, 4.174, 12.093], [9.852, 1.128, 6.11], [5.73, 6.674, 14.728], [2.086, 2.671, 11.52], [8.248, 0.815, 6.282], [3.086, 7.684, 8.297], [8.273, 8.459, 6.263], [10.147, 2.132, 8.386], [0.399, 9.979, 13.458], [4.236, 3.393, 9.619], [3.798, 1.894, 9.103], [1.325, 2.274, 14.377], [4.335, 0.024, 16.01], [7.769, 7.684, 11.664], [9.149, 1.047, 22.303], [5.226, 9.884, 23.003], [6.749, 1.026, 18.006], [3.952, 2.741, 24.201], [5.425, 6.204, 22.691], [9.085, 2.468, 17.808], [9.462, 7.989, 21.953], [2.068, 4.31, 20.365], [1.78, 9.685, 16.874], [1.557, 6.307, 20.774], [5.426, 8.261, 18.422], [2.845, 7.767, 23.947], [9.114, 7.934, 15.552], [1.057, 4.417, 22.508], [5.319, 2.671, 22.661], [7.779, 1.004, 23.839], [0.388, 6.414, 22.491], [10.011, 5.955, 17.034], [1.93, 9.718, 20.352], [2.787, 0.872, 17.019], [2.605, 4.42, 23.81], [3.406, 9.722, 24.396], [8.736, 3.574, 21.937], [7.199, 6.735, 21.65], [10.487, 2.615, 22.768], [0.474, 9.776, 18.598], [6.024, 8.153, 23.492], [6.874, 5.992, 24.188], [3.811, 4.324, 22.165], [6.339, 4.39, 22.284], [5.982, 9.243, 21.004], [8.739, 9.526, 23.801], [1.151, 8.362, 23.038], [2.578, 1.119, 20.266], [9.439, 10.158, 17.416], [5.557, 10.062, 17.513], [7.723, 4.866, 20.541], [8.0, 7.626, 23.362], [9.379, 10.337, 13.895], [9.148, 2.674, 24.32], [3.605, 3.086, 17.461], [1.474, 2.75, 24.373], [1.575, 6.176, 24.252], [1.129, 0.758, 22.832], [8.494, 4.921, 18.748], [10.237, 3.956, 16.94], [8.452, 7.611, 18.92], [0.708, 4.436, 18.882], [10.236, 9.854, 22.239], [3.879, 7.794, 22.289], [1.177, 2.439, 20.923], [4.968, 4.009, 18.926], [6.163, 0.061, 24.578], [10.136, 6.264, 19.126], [3.917, 0.335, 18.626], [1.422, 1.174, 18.552], [6.507, 3.189, 20.054], [6.757, 7.804, 19.891], [7.447, 2.626, 16.661], [3.042, 9.197, 12.346], [7.911, 4.318, 23.686], [0.93, 7.794, 18.527], [6.442, 0.943, 22.274], [9.581, 5.685, 20.95], [0.905, 8.602, 14.007], [6.673, 2.757, 24.169], [9.304, 6.05, 23.698], [3.829, 0.945, 22.325], [4.03, 6.032, 24.21], [8.528, 9.802, 15.722], [2.704, 1.141, 23.971], [3.668, 2.822, 20.066], [7.521, 6.37, 16.541], [7.492, 1.193, 15.274], [0.673, 2.966, 10.754], [6.674, 9.097, 16.097], [1.08, 7.325, 15.821], [4.094, 4.671, 15.268], [2.638, 2.378, 15.391], [4.813, 9.037, 14.037], [9.82, 10.133, 20.258], [7.787, 1.459, 12.796], [8.459, 4.177, 15.882], [1.687, 4.691, 16.268], [3.218, 7.76, 19.806], [8.228, 1.426, 19.859], [5.975, 5.856, 19.733], [3.405, 7.211, 11.788], [0.495, 5.152, 10.753], [3.452, 5.323, 19.236], [6.105, 3.99, 17.285]]}, "structure_after_r2SCAN": {"cell_angstrom": [10.5, 10.5, 30.0], "elements": "O O O Si O O O Si Si Si O O O O Si O O O O O O O O O O Si Si O O O Si Si O Si O O Si O O O Si Si Si O Si O O Si O O O O O O O O Si O Si O O Si Si O Si O Si Si O Si O O O Hf O O Hf O O Hf O O O Hf O O Hf Hf Hf O O Hf Hf O O O Hf Hf O O O O O O O Hf O Hf Hf Hf O O O O O O O Hf O O Hf O O Hf O Hf O O O Hf Hf O Hf O O O O O O O O Hf Hf O Ac O O O Ac O O Ac O Ac O O Ac Ac O Mg Mg O O", "tags": "1001110110101101100000101001101011100010000010100111001000101100001101112212211111121222211122112122221221111212122211112211211111112121122221211111111111111111111", "positions_angstrom": [[6.536, 9.811, 12.574], [8.244, 7.063, 5.422], [1.873, 1.411, 7.241], [3.005, 3.654, 16.099], [4.593, 5.126, 12.625], [2.202, 6.204, 10.445], [1.326, 9.439, 7.51], [8.116, 6.125, 11.356], [9.811, 2.627, 9.859], [7.905, 9.722, 8.717], [5.955, 2.868, 12.975], [9.821, 8.393, 6.7], [9.617, 5.833, 11.751], [1.651, 3.002, 13.053], [4.308, 3.884, 6.63], [1.314, 0.504, 14.065], [5.55, 3.706, 10.495], [9.495, 9.501, 9.047], [7.973, 9.884, 5.506], [5.726, 4.216, 5.907], [7.394, 2.097, 5.774], [3.8, 10.243, 7.735], [0.054, 2.531, 15.252], [7.485, 3.846, 7.823], [7.653, 5.901, 9.756], [7.238, 3.66, 6.21], [0.405, 1.994, 6.99], [2.643, 1.133, 11.505], [7.148, 5.07, 12.14], [1.698, 5.361, 7.977], [4.399, 5.702, 14.161], [2.68, 9.256, 8.358], [3.058, 3.642, 10.761], [2.159, 10.076, 11.398], [8.752, 1.843, 10.684], [7.784, 0.582, 7.836], [1.443, 4.853, 6.446], [3.001, 4.612, 5.936], [3.225, 6.8, 13.904], [8.394, 4.509, 5.432], [8.338, 4.94, 8.681], [3.43, 1.327, 7.63], [1.965, 6.646, 8.916], [0.536, 7.417, 8.973], [6.575, 8.706, 11.351], [4.382, 4.26, 8.234], [9.507, 4.214, 9.562], [0.031, 8.687, 8.103], [7.431, 8.528, 7.678], [2.315, 9.665, 9.855], [0.571, 10.072, 11.805], [5.207, 7.886, 11.451], [0.649, 3.451, 6.353], [0.347, 5.81, 5.643], [6.962, 9.613, 10.017], [4.195, 2.248, 6.543], [9.213, 5.822, 5.958], [9.158, 5.789, 7.585], [5.812, 4.159, 12.07], [9.852, 1.128, 6.11], [5.65, 6.537, 14.739], [2.068, 2.613, 11.523], [8.248, 0.815, 6.282], [3.086, 7.684, 8.297], [8.273, 8.459, 6.263], [10.147, 2.132, 8.386], [0.337, 9.82, 13.412], [4.229, 3.389, 9.627], [3.798, 1.894, 9.103], [1.288, 2.083, 14.363], [4.203, -0.198, 16.007], [7.803, 7.688, 11.642], [9.092, 0.887, 22.273], [5.168, 9.723, 22.974], [6.537, 0.946, 17.968], [3.894, 2.581, 24.171], [5.367, 6.044, 22.661], [8.952, 2.37, 17.848], [9.41, 7.822, 21.935], [1.982, 4.152, 20.307], [1.58, 9.572, 16.807], [1.489, 6.14, 20.748], [5.361, 8.097, 18.4], [2.787, 7.606, 23.918], [9.12, 7.89, 15.63], [1.0, 4.257, 22.478], [5.261, 2.511, 22.631], [7.721, 0.844, 23.809], [0.33, 6.253, 22.461], [9.969, 5.781, 17.005], [1.802, 9.579, 20.348], [2.672, 0.701, 16.98], [2.547, 4.26, 23.781], [3.348, 9.561, 24.366], [8.673, 3.421, 21.919], [7.144, 6.587, 21.628], [10.429, 2.455, 22.738], [0.35, 9.641, 18.573], [5.967, 7.992, 23.463], [6.816, 5.831, 24.158], [3.754, 4.164, 22.136], [6.282, 4.229, 22.254], [5.965, 9.106, 20.978], [8.681, 9.365, 23.772], [1.093, 8.201, 23.008], [2.488, 0.96, 20.22], [9.246, 10.118, 17.52], [5.451, 9.903, 17.492], [7.656, 4.71, 20.507], [7.942, 7.465, 23.333], [9.348, 10.223, 13.91], [9.09, 2.514, 24.291], [3.585, 2.901, 17.408], [1.416, 2.59, 24.343], [1.518, 6.015, 24.222], [1.071, 0.598, 22.803], [8.36, 4.856, 18.708], [10.168, 3.77, 16.922], [8.378, 7.5, 18.902], [0.6, 4.265, 18.865], [10.179, 9.694, 22.21], [3.821, 7.634, 22.26], [1.112, 2.289, 20.905], [4.887, 3.875, 18.894], [6.105, -0.099, 24.549], [10.05, 6.122, 19.075], [3.783, 0.116, 18.608], [1.33, 1.031, 18.521], [6.429, 3.042, 20.034], [6.686, 7.64, 19.864], [7.341, 2.526, 16.683], [3.029, 9.102, 12.294], [7.854, 4.157, 23.656], [0.838, 7.659, 18.501], [6.384, 0.782, 22.244], [9.509, 5.527, 20.909], [0.807, 8.394, 13.85], [6.615, 2.596, 24.139], [9.246, 5.89, 23.669], [3.771, 0.784, 22.295], [3.972, 5.872, 24.18], [8.476, 9.729, 15.753], [2.647, 0.98, 23.942], [3.581, 2.666, 20.013], [7.483, 6.232, 16.5], [7.462, 1.106, 15.293], [0.688, 2.953, 10.719], [6.62, 9.012, 16.075], [1.016, 7.192, 15.754], [4.02, 4.492, 15.179], [2.626, 2.193, 15.335], [4.818, 8.912, 14.029], [9.722, 9.944, 20.258], [7.777, 1.404, 12.818], [8.411, 4.004, 15.858], [1.64, 4.474, 16.258], [3.127, 7.627, 19.751], [8.048, 1.154, 19.857], [5.852, 5.71, 19.785], [3.411, 7.132, 11.779], [0.499, 5.132, 10.761], [3.343, 5.163, 19.151], [6.022, 3.956, 17.258]]}, "run_times": ["melt and quench of 2 cells with the learned potential PET-MAD, 64 runs (163 atoms): 2,132 to 4,833 s each on 4 vCPUs (AMD EPYC, Intel Xeon).", "r²SCAN relaxation, 127 runs (163 atoms): 269 to 2,180 s each on 16 vCPUs (AMD EPYC, Intel Xeon).", "HSE06 single point, 4 runs (163 atoms): 701 to 1,604 s each on 16 vCPUs (AMD EPYC, Intel Xeon)."]}